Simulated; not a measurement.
{"formula": "Na4Sc3CrTe8", "space_group": "R-3m", "property": "orbital make-up of the electronic states", "method": {"name": "r²SCAN+rVV10, with Löwdin's projections of the states", "program": "our DFT code", "known_error": "In our tests on 61 crystals, our DFT code and VASP agreed within 0.05 eV on a centre and 1 point on a share nine times in ten, but another choice of orbitals often changes a share by 10 to 60% of itself, and typically moves a centre by 0.1 eV, or by 0.3 for an early metal's d and 0.7 for a metal's p."}, "notes": ["Our DFT code projects the states on free atoms' orbitals, made orthogonal by Löwdin's method, and our own script averages over energy, so counts and shares are approximate.", "A shell's centre is the mean energy of the middle 80% of its filled states, over all its element's atoms, and its marks are the means around their 10% and 90% points. Its count includes its share of the bonds, so a formally empty shell has one too.", "Energies are from the valence-band top, and states are counted down to −17 eV. A shell may have gaps between its marks, so its centre is a mean and needn't be a level. Weight in a distant band can pull a mark far out, and the centre too.", "The shares of the highest filled and the lowest empty state are means over any states that are degenerate with them. Those within 0.3 eV can differ, since a flatter band nearby can outweigh that state.", "The rest of the states lies in shells that aren't named, such as most elements' outer s, or in no orbital, as between the atoms. Most metals' empty p shells aren't projected on, so their neighbours' counts and shares take in part of that weight.", "The d shell of Sc is wide enough to take in part of the neighbours' states, so its weight in the filled states can be too high.", "These states are calculated without spin–orbit coupling, which would split Te 5p, and could mix or swap the make-up of the band edges.", "The remaining notes are on the crystal's structure and ground state.", "The ground state's band edges weren't searched for again with spin–orbit coupling, so its gap with that may be too wide. The ground state's two gaps alone don't show whether spin–orbit coupling has inverted the bands.", "Without a U, the gap in r²SCAN+rVV10 of a compound with moments on an open d shell can be several times too narrow.", "With spin–orbit coupling a gap in r²SCAN+rVV10 is usually too narrow, unless the bands are inverted, so it needn't be nearer the real one than the gap without.", "r²SCAN+rVV10 can choose the wrong magnetic order, or give one to a crystal that really has none."], "structure": {"cell": {"a": 8.342, "c": 22.177}, "sites": [["Na", "3a", 0, 0, 0], ["Na", "9e", 0.5, 0, 0], ["Sc", "9d", 0.5, 0, 0.5], ["Cr", "3b", 0, 0, 0.5], ["Te", "6c", 0, 0, 0.2414], ["Te", "18h", 0.1609, 0.8391, 0.5723]], "relaxed_in": "r²SCAN+rVV10", "starting_structure": "a calculated one from the Alexandria database"}, "values": {"filled_shells": {"Sc 3d": {"electrons_per_atom": 1.7, "centre_eV": null, "lower_mark_eV": null, "upper_mark_eV": -1.3}, "Cr 3d": {"electrons_per_atom": 4.8, "centre_eV": -2.34, "lower_mark_eV": -3.8, "upper_mark_eV": -1.4}, "Te 5s": {"electrons_per_atom": 1.8, "centre_eV": -10.8, "lower_mark_eV": -11.4, "upper_mark_eV": -9.8}, "Te 5p": {"electrons_per_atom": 4.8, "centre_eV": -2.37, "lower_mark_eV": -3.9, "upper_mark_eV": -1.0}}, "shares_within_0.3_eV_of_the_valence_band_top_percent": {"Te 5p": 93, "Sc 3d": 4, "Cr 3d": 1, "the rest": 2}, "shares_within_0.3_eV_of_the_conduction_band_bottom_percent": {"Cr 3d": 43, "Te 5p": 35, "Sc 3d": 12, "Te 5s": 4, "the rest": 7}, "shares_of_the_highest_filled_state_percent": {"Te 5p": 99, "the rest": 1}, "shares_of_the_lowest_empty_state_percent": {"Cr 3d": 51, "Te 5p": 28, "Te 5s": 6, "Sc 3d": 4, "the rest": 11}}, "ground_state": {"method": "r²SCAN+rVV10", "program": "our DFT code", "energy_above_hull_meV_per_atom": 20, "magnetic_order": "antiferromagnetic"}, "notes_on_the_results": {"notes": ["Part of Sc 3d lies far down, among the s bands, which pull its lower mark down to −7.0 eV, and can pull its centre too, which comes out at −2.35 eV, so neither is given as a value."]}, "run_times": {"this_property": ["Our DFT code, r²SCAN+rVV10 single point with density of states (32 atoms, 48 k-points, 245-point k-mesh for the density of states, spin-polarised): 7.7 min on 16 vCPUs (Intel Xeon)."]}}